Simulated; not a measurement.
{"formula": "Tm2V2O7", "space_group": "Fd-3m", "property": "orbital make-up of the electronic states", "method": {"name": "r²SCAN+U (U = 1 eV on V), with Löwdin's projections of the states", "program": "our DFT code", "known_error": "In our tests on eleven compounds of Cr to Ni, VASP's U, which acts on other orbitals than our DFT code's, gave the d states 1 to 9 points more of the valence edge, in one made the lowest empty state another band's, and moved the d states' centre up by up to 0.4 eV and the anion's p down by up to 0.6 in the five where those were compared, while another choice of orbitals often changes a share by 10 to 60% of itself."}, "notes": ["Our DFT code projects the states on free atoms' orbitals, made orthogonal by Löwdin's method, and our own script averages over energy, so counts and shares are approximate.", "A shell's centre is the mean energy of the middle 80% of its filled states, over all its element's atoms, and its marks are the means around their 10% and 90% points. Its count includes its share of the bonds, so a formally empty shell has one too.", "What a shell has below the lowest energy that is counted, as in the 2s bands of N, O and F, is left out, so its count can be short.", "Energies are from the valence-band top, and states are counted down to −12 eV. A shell may have gaps between its marks, so its centre is a mean and needn't be a level. Weight in a distant band can pull a mark far out, and the centre too.", "The U lowers the filled states of the shell that it acts on and raises the empty ones, so these figures depend on its size.", "The shares of the highest filled and the lowest empty state are means over any states that are degenerate with them. Those within 0.3 eV can differ, since a flatter band nearby can outweigh that state.", "The rest of the states lies in shells that aren't named, such as most elements' outer s, or in no orbital, as between the atoms. Most metals' empty p shells aren't projected on, so their neighbours' counts and shares take in part of that weight.", "The d shell of Tm is wide enough to take in part of the neighbours' states, so its weight in the filled states can be too high.", "The remaining notes are on the crystal's structure and ground state.", "Tm is calculated as trivalent, with its 4f electrons held in the core, so their moment and levels are left out. Its PAW file is pslibrary's, regenerated with an added f projector that was set by agreement with VASP.", "Tm's empty 4f level may really lie below the conduction band, and narrow the gap.", "r²SCAN+U can choose the wrong magnetic order, or give one to a crystal that really has none.", "A U can give moments to a compound with one d electron that really has none, as it does the metal SrVO₃, and VO₂, whose ions really pair."], "caution": "The crystal's structure or ground state is in some doubt; see the notes after the results.", "values": {"filled_shells": {"Tm 5d": {"electrons_per_atom": 1.1, "centre_eV": -4.26, "lower_mark_eV": -5.7, "upper_mark_eV": -2.3}, "V 3d": {"electrons_per_atom": 2.9, "centre_eV": -3.44, "lower_mark_eV": -5.7, "upper_mark_eV": -0.1}, "O 2p": {"electrons_per_atom": 4.9, "centre_eV": -3.56, "lower_mark_eV": -5.6, "upper_mark_eV": -1.8}}, "shares_within_0.3_eV_of_the_valence_band_top_percent": {"V 3d": 71, "O 2p": 25, "Tm 5d": 1, "the rest": 3}, "shares_within_0.3_eV_of_the_conduction_band_bottom_percent": {"V 3d": 90, "O 2p": 8, "the rest": 2}, "shares_of_the_highest_filled_state_percent": {"V 3d": 64, "O 2p": 32, "Tm 5d": 1, "the rest": 3}, "shares_of_the_lowest_empty_state_percent": {"V 3d": 96, "O 2p": 1, "the rest": 2}, "other_spins_edge_below_the_valence_band_top_eV": 1.22, "other_spins_edge_above_the_conduction_band_bottom_eV": 1.0, "top_and_bottom_have_opposite_spins": false}, "structure": {"origin_choice": 2, "cell": {"a": 9.903}, "sites": [["Tm", "16c", 0, 0, 0], ["V", "16d", 0.5, 0.5, 0.5], ["O", "8a", 0.125, 0.125, 0.125], ["O", "48f", 0.4176, 0.125, 0.125]], "relaxed_in": "r²SCAN+U (U = 1 eV on V)", "starting_structure": "a calculated one from the Materials Project"}, "ground_state": {"method": "r²SCAN+U", "program": "our DFT code", "energy_above_hull_meV_per_atom": 33, "magnetic_order_without_4f_moments": "ferromagnetic"}, "notes_on_the_results": {"notes": ["The remaining notes are on the crystal's structure and ground state.", "Learned potentials relaxed some other structures of this formula and put them higher, and DFT didn't calculate them, so one may still be lower.", "The electrons with a U may settle in several states, and this is the lowest that a search found in this cell."]}, "run_times": {"this_property": ["Our DFT code, r²SCAN+U single point with density of states (22 atoms, 5×5×5 k-mesh, 10×10×10 k-mesh for the density of states, spin-polarised): 33 s on 16 vCPUs (AMD EPYC)."]}}